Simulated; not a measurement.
{"formula": "MgNiIn4", "space_group": "I4/mcm", "property": "Bader charges", "method": {"name": "r²SCAN, with Bader's analysis of the density", "program": "our DFT code", "known_error": "In our tests on over 100 crystals, our DFT code's and VASP's mean charges of an element differed by 0.01 e in the median, and by about 0.3 e at most, in perchlorates, where our DFT code's match a calculation with all the electrons."}, "notes": ["A Bader charge is not an oxidation state: in a salt it's usually smaller, and in an alloy it also counts how the atoms share the space.", "Our own script averages the atoms' charges, and gives any maximum of the density on a bond between two like atoms of a non-metal or metalloid to those atoms.", "Electrons between the atoms, as in an electride, count as an atom's unless the density has a maximum there."], "caution": "The crystal's structure or ground state is in some doubt; see the notes after the results.", "values": {"mean_charges_e": {"Mg": 1.53, "Ni": -0.87, "In": -0.17}, "mean_basin_volumes_Å3": {"Mg": 6.7, "Ni": 18.3, "In": 25.6}}, "structure": {"cell": {"a": 6.787, "c": 11.043}, "sites": [["Mg", "4c", 0, 0, 0], ["Ni", "4a", 0, 0, 0.25], ["In", "16l", 0.1591, 0.6591, 0.142]], "relaxed_in": "r²SCAN", "starting_structure": "a calculated one from the Alexandria database"}, "ground_state": {"method": "r²SCAN", "program": "our DFT code", "energy_above_hull_meV_per_atom": 34, "magnetic_order": "none"}, "notes_on_the_results": {"notes": ["The remaining notes are on the crystal's structure and ground state.", "Learned potentials relaxed some other structures of this formula and put them higher, and DFT didn't calculate them, so one may still be lower."]}, "run_times": {"this_property": ["Our DFT code, r²SCAN single point with Bader charges (12 atoms, 432 k-points): 37 s on 4 vCPUs (AMD EPYC)."]}}